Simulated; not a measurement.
{"formula": "CaY3Pt4", "space_group": "I4/mmm", "property": "electric field gradients and quadrupole couplings", "method": {"name": "r²SCAN", "program": "dft", "known_error": "These runs use's own PAW data, which differ from the ground state's."}, "notes": ["The gradients are for atoms at rest. Vzz is the tensor's principal value of largest size. A coupling is the size of eQVzz/h, for the isotope's tabulated quadrupole moment Q (Stone, IAEA, INDC(NDS)-0833, 2021). A site's number counts its element's sites in the structure's order.", "Spin–orbit coupling is left out, which can move the gradients at and beside Pt. In our tests it moved some heavy elements' by next to nothing, and Bi's in Bi₂Se₃ by over half.", "We haven't compared a gradient at Pt with measurement, so the known error doesn't cover it."], "caution": "Some of these results are doubtful; see the notes after them.", "structure": {"cell": {"a": 4.914, "c": 13.905}, "sites": [["Ca", "2a", 0, 0, 0], ["Y", "2b", 0, 0, 0.5], ["Y", "4e", 0, 0, 0.2478], ["Pt", "8g", 0, 0.5, 0.129]], "relaxed_in": "r²SCAN", "starting_structure": "a calculated one from the Alexandria database"}, "values": {"sites": {"Ca": {"Vzz_1e21_V_per_m2": 0.08, "asymmetry": 0.0, "isotope": "43Ca", "quadrupole_coupling_size_MHz": 0.079, "highest_NQR_line_MHz": 0.017}, "Y1": {"Vzz_1e21_V_per_m2": -1.16, "asymmetry": 0.0}, "Y2": {"Vzz_1e21_V_per_m2": 0.59, "asymmetry": 0.0}, "Pt": {"Vzz_1e21_V_per_m2": 1.66, "asymmetry": 0.08, "Vzz_axis": "at right angles to c"}}}, "ground_state": {"method": "r²SCAN", "program": "dft", "energy_above_hull_meV_per_atom": 51, "magnetic_order": "none"}, "notes_on_the_results": {"notes": ["At Pt, a coarser mesh of k-points changes the gradient by 9%.", "Among the atoms of Pt, Vzz lies along 2 different directions.", "By Löwdin's projections in the DFT code, Pt's d orbitals hold 9.09 electrons, and dxy + dx²−y² − (dxz + dyz)/2 − dz² is −0.02, with z along the axis of Vzz. These counts move charge from anions to cations, so they compare only between sites with like neighbours, and to about 0.03 electron. A positive imbalance makes Vzz more positive, but uneven p orbitals, which aren't counted, often outweigh it.", "The gradient at Pt is what is left of large parts that cancel.", "At Ca, Y1 and Y2, a coarser mesh of k-points may change the gradient by up to a quarter, or by 0.04 × 10²¹ V/m² where it is small.", "The remaining notes are on the crystal's structure and ground state.", "Another structure of this formula, one built by analogy with a form of GdY₃Pt₄, in space group Pm, lies 45 meV per atom below the crystal."]}, "run_times": {"this_property": ["r²SCAN single point with electric field gradients (8 atoms, 2,304 k-points): 94 s on 4 vCPUs (Intel Xeon).", "r²SCAN single point with electric field gradients on a coarser k-mesh as a check (8 atoms, 1,125 k-points): 62 s on 4 vCPUs (Intel Xeon).", "r²SCAN single point (8 atoms, 512 k-points): 28 s on 4 vCPUs (Intel Xeon).", "Together these used 12 vCPU-minutes."]}}